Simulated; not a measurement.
{"formula": "Pd6PtIn", "space_group": "C2/m", "property": "relaxed structure and formation energy", "method": {"name": "r²SCAN", "program": "dft", "known_error": "On alloys and other crystals with few anions or none in our tests, it missed measured formation enthalpies by 0.05 eV per atom and volumes by 1.5% on average. Its competing phases and elements may have used one too. Put on one zero, their energies agreed within 0.13 meV per atom in nine of ten, but about one magnetic run in fifty ended in another state."}, "notes": ["A learned potential took the relaxation's first steps, and DFT finished it. No distortion of lower symmetry was looked for, except any that an order of spins or orbitals brings, so the crystal may be unstable against one.", "The values with spin–orbit coupling rest on a further run, with no atom moved. All the others leave it out.", "The hull is built from a list of measured and predicted phases of these elements, in the same method. Most of those were relaxed by a learned potential and then loosely by DFT, which in a few left the potential's cell as it was.", "In our tests the cohesive energies of 22 transition metals missed by 0.4 eV per atom on average, and a compound carries its elements' errors in proportion.", "The states at the Fermi level are averaged over about 0.1 eV.", "A label such as Pd1 counts that element's sites, in the structure's order.", "The formation energy is relative to fcc Pd (ferromagnetic in r²SCAN, unlike the real metal; the moments lower that metal by about 10 meV per Pd atom), fcc Pt and tetragonal In.", "Our list of phases has no other structure of this formula, so none was compared."], "structure": {"cell": {"a": 8.762, "b": 3.965, "c": 8.009, "beta": 117.33}, "sites": [["Pd", "4i", 0.2487, 0, 0.3715], ["Pd", "4i", 0.2518, 0, 0.8774], ["Pd", "4i", 0.4999, 0, 0.752], ["Pt", "2a", 0, 0, 0], ["In", "2c", 0, 0, 0.5]], "relaxed_in": "r²SCAN", "before_relaxation": {"source": "a calculated one from the Alexandria database", "space_group": "C2/m", "cell": {"a": 8.839, "b": 4.023, "c": 8.047, "beta": 117.29}, "sites": [["Pd", "4i", 0.2487, 0, 0.371], ["Pd", "4i", 0.2513, 0, 0.8776], ["Pd", "4i", 0.4992, 0, 0.7524], ["Pt", "2a", 0, 0, 0], ["In", "2c", 0, 0, 0.5]]}}, "values": {"formation_energy_eV_per_atom": -0.263, "energy_above_hull_meV_per_atom": 8, "cohesive_energy_eV_per_atom": 4.35, "band_gap_eV": 0.0, "states_at_fermi_level_per_eV_per_atom": 0.98, "unenhanced_sommerfeld_coefficient_mJ_per_K2_per_mol_of_atoms": 2.3, "density_g_per_cm3": 12.74, "volume_Å3_per_atom": 15.45, "magnetic_order": "none", "formation_energy_with_spin_orbit_eV_per_atom": -0.264, "band_gap_with_spin_orbit_eV": 0.0, "states_at_fermi_level_with_spin_orbit_per_eV_per_atom": 1.0, "dimensions_of_bonding": 3, "is_polar": false, "nearest_neighbours_Å": {"Pd–Pd": 2.76, "Pd–Pt": 2.77, "Pd–In": 2.79}, "neighbours": {"Pd1": "1 Pt at 2.77 Å, 8 Pd at 2.77 to 2.85 Å and 3 In (2 at 2.79 and 1 at 2.80 Å) [cuboctahedron]", "Pd2": "8 Pd at 2.76 to 2.81 Å, 3 Pt (2 at 2.77 and 1 at 2.80 Å) and 1 In at 2.81 Å [cuboctahedron]", "Pd3": "8 Pd at 2.76 to 2.82 Å, 2 Pt at 2.81 Å and 2 In at 2.83 Å [cuboctahedron]", "Pt": "12 Pd (6 at 2.77, 2 at 2.80 and 4 at 2.81 Å) [cuboctahedron]", "In": "12 Pd at 2.79 to 2.83 Å [cuboctahedron]"}, "shortest_distances_of_other_pairs_Å": {"Pt–Pt": 3.96, "In–In": 3.96}, "lowest_mixture_of_other_formulas": [{"formula": "Pd4In", "space_group": "I4/m", "share_of_atoms": 0.625, "formation_energy_eV_per_atom": -0.414, "structure_is_from": "our own calculations"}, {"formula": "Pd5Pt3", "space_group": "R-3m", "share_of_atoms": 0.25, "formation_energy_eV_per_atom": -0.035, "structure_is_from": "Alexandria"}, {"formula": "Pd3Pt", "space_group": "Cmmm", "share_of_atoms": 0.125, "formation_energy_eV_per_atom": -0.026, "structure_is_by_analogy": true}], "energy_above_that_mixture_meV_per_atom": 8}, "notes_on_the_results": {"notes": ["The relaxed crystal is itself among the listed phases, one from Alexandria.", "No lower state came from starting with parallel or opposed spins."]}, "run_times": {"relaxation_and_ground_state": ["The learned potential PET-MAD, first guess at the structure, which DFT may not use (8 atoms): 10 s on 4 vCPUs (Intel Xeon).", "r²SCAN single point, 17 runs (8 atoms): from 14 s (288 k-points, light settings) to 44 s (288 k-points, spin-polarised, light settings) on 4 vCPUs (AMD EPYC), summing to 6.7 min.", "r²SCAN single point, 5 runs: from 9 s (8 atoms, 810 k-points) to 34 s (16 atoms, 192 k-points, spin-polarised, light settings) on 16 vCPUs (AMD EPYC), summing to 95 s.", "r²SCAN relaxation (8 atoms, 375 k-points, 5 steps): 27 s on 16 vCPUs (Intel Xeon).", "r²SCAN single point with band energies (8 atoms, 400 k-points, bands at 514 k-points): 16 s on 16 vCPUs (AMD EPYC).", "r²SCAN single point with density of states (8 atoms, 192 k-points, 1,536-point k-mesh for the density of states): 10 s on 16 vCPUs (AMD EPYC).", "r²SCAN+SOC single point with density of states (8 atoms, 192 k-points, 1,536-point k-mesh for the density of states): 43 s on 16 vCPUs (AMD EPYC).", "Together these used 78 vCPU-minutes."]}}